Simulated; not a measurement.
{"formula": "C9H7BrCuN3O2", "space_group": "P-1", "property": "spin–orbit splittings at the band edges", "method": {"name": "r²SCAN with spin–orbit coupling", "program": "dft", "known_error": "In our tests on 11 semiconductors with no atom heavier than tellurium, r²SCAN's split-off energies were typically 5% under the measured ones (in Carrier and Wei, arXiv:cond-mat/0403409), while its gaps are usually too narrow, and its spin splittings have had only one test against measurement (Sakano et al., arXiv:1205.3005)."}, "notes": ["The bands, and so the gap, were made self-consistent with spin–orbit coupling, with no atom moved.", "The crystal has an inversion, which with time reversal keeps every level twofold, so no band's spins are split.", "Coordinates of k are in the reciprocal axes of the conventional cell.", "The remaining notes are on the crystal's structure and ground state.", "r²SCAN binds monovalent Cu in halides too weakly against divalent Cu and the metal, by 0.3 to 0.5 eV for each Cu atom in our tests against measurement. So it makes the real CuCl, CuBr and CuI unstable, and halides with less Cu too stable.", "r²SCAN+rVV10 puts Cu's and Ag's filled d levels too high, so such a compound's gap is typically 0.6 to 1.1 eV too narrow, and can close."], "caution": "The crystal's structure or ground state is in some doubt; see the notes after the results.", "values": {"r²SCAN_gap_without_the_coupling_eV": 1.17, "r²SCAN_gap_with_the_coupling_eV": 1.16, "valence_top_at": "near k = (0.02, 0.4, 0.29)", "conduction_bottom_at": "zone-boundary point k = (0, 0.5, −0.5)", "valence_spin_splitting_meV": 0, "valence_spin_splitting_coefficient_α_eV_Å": 0, "conduction_spin_splitting_meV": 0, "conduction_spin_splitting_coefficient_α_eV_Å": 0}, "structure": {"cell": {"a": 3.817, "b": 6.545, "c": 18.877, "alpha": 93.52, "beta": 91.83, "gamma": 96.35}, "sites": [["Cu", "2i", 0.1232, 0.198, 0.0222], ["C", "2i", -0.0036, 0.9107, 0.8284], ["C", "2i", 0.1529, 0.6196, 0.8501], ["C", "2i", 0.2036, 0.8342, 0.4307], ["C", "2i", 0.474, 0.3469, 0.746], ["C", "2i", 0.3789, 0.5392, 0.7302], ["C", "2i", 0.442, 0.5116, 0.3894], ["C", "2i", 0.3482, 0.7053, 0.3745], ["C", "2i", 0.6106, 0.2255, 0.6935], ["C", "2i", 0.4215, 0.6113, 0.6627], ["O", "2i", 0.1733, 0.78, 0.492], ["O", "2i", 0.1117, 0.0097, 0.4103], ["N", "2i", -0.0023, 0.2254, 0.1198], ["N", "2i", 0.1303, 0.8487, 0.7688], ["N", "2i", 0.2309, 0.6619, 0.783], ["H", "2i", 0.1113, 0.9444, 0.1639], ["H", "2i", 0.2106, 0.4835, 0.8757], ["H", "2i", 0.0076, 0.0892, 0.4509], ["H", "2i", 0.4416, 0.2914, 0.7986], ["H", "2i", 0.4072, 0.4571, 0.442], ["H", "2i", 0.6843, 0.0757, 0.7049], ["H", "2i", 0.345, 0.7605, 0.6516], ["Br", "2i", 0.4027, 0.7583, 0.053]], "relaxed_in": "r²SCAN+rVV10", "starting_structure": "a measured one from the Crystallography Open Database"}, "ground_state": {"method": "r²SCAN+rVV10", "program": "dft", "energy_above_hull_meV_per_atom": 228, "magnetic_order": "none"}, "notes_on_the_results": {"notes": ["Without the coupling, neither edge is a threefold level that lies clear of the other bands, so no split-off energy is given.", "The remaining notes are on the crystal's structure and ground state.", "The crystal's relaxation moved far from the starting structure.", "Its volume ends 10% smaller and its cell's b ends 13% shorter than in the measured structure from which it began. The calculation leaves out thermal and zero-point expansion."]}, "run_times": {"this_property": ["r²SCAN single point, 2 runs (46 atoms): 8 s (24 k-points) and 28 s (90 k-points) on 16 vCPUs (AMD EPYC).", "r²SCAN single point with band energies, 3 runs (46 atoms, 24 k-points): from 10 s (bands at 31 k-points) to 24 s (bands at 98 k-points) on 16 vCPUs (AMD EPYC), summing to 52 s.", "r²SCAN+SOC single point with band energies (46 atoms, 24 k-points, with a search for the band edges over many further k-points): 34 s on 16 vCPUs (AMD EPYC).", "Together these used 33 vCPU-minutes."]}}